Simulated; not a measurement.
{"formula": "AgInSe2", "space_group": "I-42d", "property": "point defect", "of": {"defect": "Mn on In's site"}, "method": {"name": "HSE06 supercell at one k-point, with the atoms held where r²SCAN+rVV10 left them after a search in PBEsol, and corrected for its size", "program": "VASP 6.6.1, with our DFT code for the band gap and the permittivities, and pydefect 0.10.1 for the correction", "known_error": "Twelve levels of V to Ni in five semiconductors, none an oxide or halide, lay 0.2 eV too near the valence band on average and up to 0.75."}, "notes": ["Where Mn has a partly filled d or f shell, its levels are less sure, since its structures and spins are r²SCAN's, and a hybrid too can misplace such a shell.", "Only the nearest neighbours are listed, so longer bonds may be left out.", "The remaining notes are on the crystal's structure and ground state.", "r²SCAN+rVV10 puts Cu's and Ag's filled d levels too high, so such a compound's gap is typically 0.6 to 1.1 eV too narrow, and can close."], "caution": "Some of these results are doubtful; see the notes after them.", "values": {"host_band_gap_eV": 0.93, "stable_charges": [0, -1], "transition_levels": [{"charges": "0/-1", "above_valence_band_eV": null, "below_conduction_band_eV": null}]}, "structure": {"cell": {"a": 6.117, "c": 11.803}, "sites": [["Ag", "4a", 0, 0, 0], ["In", "4b", 0, 0, 0.5], ["Se", "8d", 0.2555, 0.25, 0.125]], "relaxed_in": "r²SCAN+rVV10", "starting_structure": "a measured one from the Crystallography Open Database"}, "ground_state": {"method": "r²SCAN+rVV10", "program": "our DFT code", "energy_above_hull_meV_per_atom": 0, "magnetic_order": "none"}, "notes_on_the_results": {"notes": ["Charges from +4 to −2 were calculated, in a supercell of 48 atoms whose images lie 11.3 Å apart. There, at one mean-value k-point, away from Γ, VASP relaxed 35 defect structures with PBEsol, and then, with r²SCAN+rVV10, the best at each charge that the defect held. A relaxation stops, often at its first step in the second functional, once it is predicted to gain under 4 meV more in the first or 8 meV in the second, and that gain is counted. One that runs out of steps may have up to 50 meV left. The size correction (after Kumagai and Oba) uses a static permittivity of 10.5 to 11.1 by axis, from our DFT code's perturbation theory with r²SCAN. That functional gives this crystal a direct gap of only 0.41 eV, so the permittivity is a rough one, from a coarse k-mesh that avoids the points of high symmetry.", "VASP then ran HSE06 on three of the defect's structures and on the perfect cell, with the atoms held. Those are the states that were stable in r²SCAN or might become so, and the hybrid hasn't tested any other charge. The valence-band top is the perfect cell's highest level, moved by r²SCAN's step from its k-point to the true top, and the gap of 0.9 eV is HSE06's by our DFT code.", "A carrier is widely spread in the hybrid. In so small a cell its exchange with itself and the size correction then make its level too deep, so that isn't settled. In our tests such acceptors came out 0.15 to 0.35 eV deeper than measured.", "As the Fermi level rises through the gap, the defect's charge goes from 0 to −1. (0/−1) isn't settled, and came out 0.17 eV above the valence-band top and 0.76 eV below the conduction-band bottom. No positive state was found to be stable in the gap (though the crossing (+1/0) lies only 0.14 eV inside the valence band).", "Counting from the valence-band top, the study from r²SCAN+rVV10's energies, in the same gap, has (0/−1) at 0.12 eV. Not all of that study's levels are settled.", "At a charge of 0, with four unpaired electrons and 87% of the atoms' spin on one Mn, it has 4 Se at 2.48 Å, where In had 4 Se at 2.60 Å. At a charge of −1, with five unpaired electrons and 97% of the atoms' spin on one Mn, it has 4 Se at 2.51 Å, where In had 4 Se at 2.60 Å.", "At a charge of 0 a carrier has a wide orbital, which in so small a cell gains up to 0.10 eV too much by exchange with itself, so it may be bound that much less."]}, "run_times": {"this_property": ["Our DFT code, r²SCAN single point, 2 runs (8 atoms): 8 s (75 k-points) and 14 s (200 k-points) on 4 vCPUs.", "Our DFT code, r²SCAN single point with band energies, 3 runs (8 atoms, 5×5×5 k-mesh): from 10 s (bands at 3 k-points) to 20 s (bands at 70 k-points) on 4 vCPUs (AMD EPYC), summing to 40 s.", "Our DFT code, HSE06 single point, 2 runs (8 atoms, 75 k-points): 35 to 37 s each on 16 vCPUs (AMD EPYC).", "Our DFT code, r²SCAN DFPT permittivity and Born charges with their ground state (8 atoms, 75 k-points): 2.3 min on 16 vCPUs (AMD EPYC).", "Our DFT code, r²SCAN DFPT Γ-point phonons with their ground state (8 atoms, 75 k-points): 11 min on 16 vCPUs (AMD EPYC).", "pydefect, finite-size charge corrections, 38 runs: 2 to 3 s each on 4 vCPUs, summing to 83 s.", "Its runs, timed or not, include those on the perfect crystal, and the semilocal search for the defect's structures."]}}